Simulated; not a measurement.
{"material": "amorphous Ni₇₇Y₂₃", "nominal_atomic_percent": {"Ni": 77.0, "Y": 23.0}, "how_its_cells_were_made": "The learned potential PET-MAD-S 1.6 cooled 6 melts of about 100 atoms (starting temperature 1700 to 1800 K) at 13 to 14 K/ps, with its pressure corrected to DFT's, to 45% of their starting temperature, and then to 300 K in a few ps. VASP, in r²SCAN at one k-point, with collinear spin from a ferromagnetic start, then relaxed each glass's atoms and volume at 0 K. So fast a quench leaves more disorder than a real glass has, and the composition may really crystallise or unmix.", "cell": "Number 1 of 6. One cell's values scatter about the glass's.", "atoms_in_the_cell": {"Ni": 75, "Y": 22}, "structure": {"method": "A learned potential's quench, relaxed in r²SCAN by VASP.", "cubic_cell_side_angstrom": 11.184, "positions_angstrom": {"Ni": [[9.17, 11.17, 7.95], [7.61, 3.4, 6.7], [5.84, 4.77, 7.33], [1.31, 4.46, 5.21], [5.91, 5.97, 4.82], [9.59, 7.26, 6.32], [9.46, 1.39, 2.97], [0.45, 10.51, 7.14], [10.75, 3.45, 3.82], [4.93, 9.64, 3.94], [3.92, 11.16, 0.14], [9.53, 2.37, 7.53], [0.87, 2.97, 7.3], [3.4, 3.87, 10.84], [4.84, 7.04, 0.86], [5.72, 4.58, 0.3], [1.87, 2.73, 3.69], [6.77, 10.74, 8.02], [6.78, 6.67, 10.9], [7.01, 2.68, 10.9], [8.06, 4.92, 0.83], [10.76, 3.72, 9.07], [11.08, 5.96, 4.11], [4.31, 10.9, 8.3], [2.91, 1.98, 1.8], [3.0, 3.53, 8.31], [1.32, 5.01, 10.03], [4.71, 7.35, 3.29], [10.67, 6.21, 8.9], [3.69, 1.63, 9.57], [5.71, 7.24, 7.18], [2.66, 2.56, 5.88], [3.7, 8.44, 7.82], [9.18, 10.33, 3.83], [2.79, 7.6, 1.88], [4.11, 2.25, 4.05], [7.93, 10.9, 10.12], [4.67, 0.46, 2.45], [5.33, 9.77, 6.52], [2.8, 6.04, 0.23], [10.28, 4.89, 11.04], [4.19, 7.93, 5.52], [0.38, 1.89, 2.05], [7.65, 5.98, 6.54], [1.42, 5.23, 7.7], [8.61, 2.94, 4.65], [5.48, 0.56, 4.71], [5.34, 3.36, 9.4], [7.54, 1.8, 8.58], [10.32, 9.26, 2.09], [0.41, 9.72, 4.42], [2.68, 8.71, 3.9], [4.84, 2.15, 0.48], [6.9, 10.75, 3.11], [9.04, 6.85, 10.83], [10.95, 8.44, 8.17], [5.83, 0.86, 9.84], [9.8, 9.59, 6.05], [0.72, 7.79, 2.91], [9.91, 6.71, 1.92], [9.8, 8.02, 4.09], [9.6, 3.53, 1.83], [6.09, 3.51, 4.84], [4.55, 9.31, 1.61], [6.36, 0.03, 0.8], [2.4, 6.34, 3.9], [9.22, 9.23, 11.13], [3.17, 8.36, 10.88], [6.35, 5.87, 2.25], [0.01, 1.18, 8.56], [10.87, 10.98, 0.56], [1.87, 7.24, 8.91], [8.63, 10.93, 1.49], [10.55, 10.32, 9.56], [2.25, 1.15, 7.75]], "Y": [[4.36, 6.02, 9.29], [0.91, 4.81, 1.84], [11.14, 1.25, 5.3], [1.9, 10.54, 2.03], [4.1, 4.54, 2.53], [10.15, 4.7, 6.47], [7.94, 4.73, 9.19], [9.42, 1.87, 10.82], [8.35, 8.32, 8.51], [7.2, 8.47, 5.15], [5.1, 2.01, 7.04], [1.23, 7.65, 6.1], [7.44, 8.37, 1.8], [2.01, 10.15, 9.34], [8.42, 5.4, 3.78], [5.57, 9.2, 10.07], [7.86, 0.63, 5.68], [3.69, 5.14, 5.99], [0.41, 7.76, 11.15], [2.97, 10.79, 5.63], [1.42, 2.16, 10.66], [6.9, 2.39, 2.45]]}}, "density": {"method": "The volume that VASP's r²SCAN gave after the learned potential's quench.", "known_error": "Against 31 measured amorphous metals it was 3% high on average, and its root-mean-square error in a change was 9%.", "g_per_cm3": 7.55}}